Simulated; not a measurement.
{"formula": "PtSn2", "space_group": "Fm-3m", "property": "shifts of the vibrations at Γ with pressure", "method": {"name": "harmonic modes at Γ, from force constants by perturbation theory in r²SCAN, in cells with 2% less and more volume, with the shape and atoms relaxed", "program": "The DFT code, with our own scripts for the modes and their slopes", "known_error": "In our only test on a metal, Sb, the slope was nearly twice the measured one, while in 14 insulators without moments, half of 62 measured slopes, all under 10 cm⁻¹ per GPa, were met within 0.4."}, "notes": ["A Grüneisen parameter is −d ln ν/d ln V, and a slope is that times the frequency over the bulk modulus, both at zero pressure and 0 K.", "In our tests, two codes' Grüneisen parameters differed by up to 0.15 for lines above 170 cm⁻¹, and mostly by up to 0.4 for those from 90 to 150, and none under 90 was compared. For a line near 90 cm⁻¹ that pressure softens fast, they were −5.9 and −4.4.", "The k-points can move a metal's low modes far: in our tests a denser mesh raised one by half in one metal, and made a large imaginary one real in another.", "The values leave out spin–orbit coupling."], "caution": "Some of these results are doubtful; see the notes after them.", "structure": {"cell": {"a": 6.48}, "sites": [["Pt", "4a", 0, 0, 0], ["Sn", "8c", 0.25, 0.25, 0.25]], "relaxed_in": "r²SCAN", "starting_structure": "a measured one from the Crystallography Open Database"}, "values": {"highest_mode_slope_cm-1_per_GPa": 3.3, "highest_mode_gruneisen_parameter": 2.3, "least_gruneisen_parameter_of_modes_from_50_cm-1": 2.3, "modes": [{"frequency_cm-1": 129, "symmetry": "T1u", "allowed_in": "infrared", "gruneisen_parameter": 2.6, "slope_cm-1_per_GPa": 3.1, "kinetic_energy_and_motion": "Pt 55%, Sn 45%"}, {"frequency_cm-1": 148, "symmetry": "T2g", "allowed_in": "Raman", "gruneisen_parameter": 2.3, "slope_cm-1_per_GPa": 3.3, "kinetic_energy_and_motion": "Sn 100%"}], "bulk_modulus_GPa": 105}, "ground_state": {"method": "r²SCAN", "program": "dft", "energy_above_hull_meV_per_atom": 0, "magnetic_order": "none"}, "notes_on_the_results": {"notes": ["If it's really a metal, free electrons largely hide the infrared lines.", "A separate calculation of its harmonic spectrum, by frozen waves, found no imaginary mode at its own wavevectors."]}, "run_times": {"this_property": ["r²SCAN relaxation in a fixed cell, 3 runs (3 atoms, 15×15×15 k-mesh, 1 step): 12 to 13 s each on 4 vCPUs (Intel Xeon), summing to 37 s.", "r²SCAN DFPT Γ-point phonons with their ground state, 3 runs (3 atoms, 14×14×14 k-mesh): 92 s to 1.9 min each on 16 vCPUs (AMD EPYC), summing to 5.3 min.", "Together these used 88 vCPU-minutes."]}}